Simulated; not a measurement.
{"material": "amorphous SiO₂/largely crystalline HfO₂ with an oxide layer of 75% Al and 25% P", "family": "dipole layers between amorphous silica and largely crystalline hafnia", "design": {"dopant": "Al", "codopant": "P", "share": 25}, "added_cations_1e14_per_cm2": {"Al": 5.44, "P": 1.81}, "method": "Learned potentials made this structure. NEP89 quenched the two films, and PET-MAD relaxed them, and then, with every mass set to 25 u, melted the middle of the stack at 5000 K, held it at 3200 K for 4.5 ps, cooled it to 1400 K in 9 ps and then to 100 K, and relaxed it. r²SCAN at 500 eV (PAW, Γ point, dipole correction) then relaxed it for up to 12 steps, towards 0.12 eV/Å. Atoms tagged 0 stayed where the potentials put them, and those tagged 2 moved as one body. The undoped stacks' and crystalline oxides' values were calculated beforehand in the DFT code, with the same PAW files. A threshold shift is the vacuum step of a blank, which is the same stack with a layer of HfO₂, less this stack's. In trials with P alone, no chain of bonds joined the silica to the hafnia in 3 of 16 cells. The shift of such a cell is that of two separate faces with the oxide between them, and not of a bonded gate stack.", "check_against_measurements": "This method missed its check: for six elements, differences between mean shifts were 0.32 V off, where 0.25 was allowed and predicting no change gives 0.44. That supports a large change's direction, and not its size. The other quantities are unchecked. Measured with Al alone, in other stacks: +40 mV for each 10¹⁴/cm² (Suarez-Segovia et al., IEEE Electron Device Letters), and +0.12 V for 0.56 nm of its oxide (Zheng et al., IEEE Transactions on Electron Devices, 2022). No measured shift was compared for P.", "limits": "There is no silicon channel, gate metal or fixed charge, and the layer was put at the interface by hand. The potentials have no explicit long-range electrostatics. PET-MAD's energies favour large dipoles more than r²SCAN's do, so it probably exaggerates differences between layers. The slab's free faces can set its gap. The melt's height is fixed by an assumed volume for each oxide, which the added thickness mostly repeats.", "note": "This is one small glass. Its step scatters from glass to glass by 0.6 to 1.2 V, depending on the layer, so only the mean of many is a prediction. A state's shares are as the DFT code divides it among the atoms, and another division would give other shares.", "zero_of_the_shifts": "The blank only adds HfO₂ to HfO₂, which should shift nothing, yet its vacuum step lies 0.26 ± 0.05 V from that of the stack with no layer, for an unknown cause. So the zero of these shifts is unsure by about that much, and those from the blank were mostly more negative than the measured ones.", "threshold_shift_of_all_cells_V": {"mean": 0.041, "standard_error": 0.094, "cells": 127, "mean_from_the_stack_with_no_layer": 0.302}, "r2SCAN": {"vacuum_step_hafnia_less_silica_eV": -2.124, "slab_gap_eV": 4.09, "highest_filled_state_shares": {"O": 0.95, "Si": 0.03, "Hf": 0.0, "P": 0.0, "Al": 0.01}, "lowest_empty_state_shares": {"O": 0.41, "Si": 0.0, "Hf": 0.59, "P": 0.0, "Al": 0.0}, "threshold_shift_V": 0.196, "largest_force_left_eV_per_angstrom": 0.072, "dopants": {"Al": {"effective_coordination_number": 4.41, "oxygen_bond_angstrom": 1.82, "share_of_its_oxygens_on_Si": 0.3, "share_of_its_oxygens_on_Hf": 0.55}, "P": {"effective_coordination_number": 3.96, "oxygen_bond_angstrom": 1.537, "share_of_its_oxygens_on_Si": 0.25, "share_of_its_oxygens_on_Hf": 0.5}}, "Si_O_Si_bridges": 43, "oxygens_on_one_Si": 10, "O_O_bonds": 0}, "structure_from_the_learned_potentials": {"cell_angstrom": [10.5, 10.5, 29.0], "elements": "O O O O Si O O Si Si Si O O Si O O O O Si Si O O O O O Si Si O Si O O O O O Si Si Si O Si Si Si Si O O O O O O Si O O O O O O O O O O Si Si Si O O Si O O Si O O O Si O O O O O Hf O O Hf O O O O Hf O O O O O O O Hf O Hf O Hf O O Hf O O Hf Hf Hf Hf O Hf Hf O O Hf O O Hf O O O O O O Hf Hf O Hf O O O O O Hf Hf Hf O O Hf O Hf O O Hf O O O O O O P O O O O O P Al Al Al Al O O O O Al Al O O", "tags": "1011010000011000100100010110010101111111100011011001010111101110100100012111122221221221111122111222111211122112121221212111211212122222122112221111111111111111111111", "positions_angstrom": [[2.397, 6.601, 10.432], [8.428, 9.501, 7.432], [1.173, 2.512, 9.69], [0.605, 6.423, 12.867], [6.46, 1.243, 5.956], [4.803, 7.728, 10.458], [7.334, 5.438, 5.673], [0.918, 10.482, 6.47], [5.293, 10.36, 8.2], [8.407, 6.592, 6.131], [3.147, 2.494, 6.039], [8.985, 4.82, 12.688], [6.364, 7.96, 10.957], [2.041, 4.934, 6.009], [6.105, 4.55, 7.922], [6.341, 0.931, 7.548], [5.051, 10.417, 9.788], [0.314, 2.493, 8.283], [7.405, 8.448, 8.128], [1.698, 9.928, 10.187], [0.814, 1.424, 7.192], [8.409, 8.034, 5.301], [5.873, 8.886, 7.739], [4.703, 5.269, 10.023], [0.693, 5.272, 6.877], [4.984, 10.311, 11.416], [5.363, 1.304, 11.952], [3.574, 0.929, 6.084], [9.287, 2.164, 8.676], [5.304, 2.806, 9.78], [3.861, 0.274, 7.56], [3.528, 9.917, 12.025], [2.281, 0.068, 5.572], [0.466, 9.438, 9.258], [5.967, 6.653, 16.33], [10.424, 5.133, 12.086], [1.523, 7.846, 14.943], [0.943, 6.527, 9.681], [8.985, 1.289, 10.007], [3.94, 6.413, 10.878], [1.945, 10.151, 11.775], [7.872, 6.982, 7.623], [10.147, 10.115, 5.521], [5.003, 0.852, 5.286], [6.145, 9.283, 11.904], [0.151, 7.934, 9.71], [0.218, 3.897, 7.542], [6.232, 2.301, 11.014], [1.613, 1.225, 12.056], [9.927, 5.966, 6.106], [1.153, 6.205, 8.104], [1.032, 9.114, 12.687], [7.592, 0.254, 5.295], [4.595, 7.342, 15.82], [3.555, 4.084, 8.05], [7.428, 1.386, 10.387], [2.694, 1.61, 17.532], [6.724, 3.563, 11.941], [0.782, 2.407, 11.305], [6.264, 4.364, 6.291], [0.574, 7.846, 13.628], [9.673, 10.344, 9.691], [10.471, 5.515, 10.487], [4.898, 4.13, 8.963], [9.716, 1.95, 11.3], [6.743, 2.852, 5.841], [3.355, 4.049, 6.424], [0.915, 3.802, 12.112], [0.94, 9.397, 7.674], [4.732, 4.597, 5.735], [8.635, 9.6, 5.823], [7.374, 8.393, 9.746], [4.583, 9.618, 21.899], [4.924, 2.812, 18.457], [0.261, 2.299, 18.773], [5.149, 9.437, 18.567], [9.597, 4.1, 18.508], [7.352, 0.872, 23.658], [2.054, 9.616, 21.693], [0.812, 2.618, 23.281], [7.351, 7.874, 23.67], [7.728, 9.596, 14.943], [7.351, 4.367, 23.665], [4.908, 4.372, 23.707], [7.278, 0.809, 15.922], [4.908, 7.866, 23.71], [4.587, 2.62, 21.894], [6.03, 7.784, 20.202], [8.532, 0.66, 20.114], [8.321, 4.369, 20.109], [3.319, 4.421, 20.02], [3.79, 6.381, 18.203], [6.057, 2.619, 23.287], [9.83, 9.618, 21.902], [4.466, 0.808, 18.156], [0.175, 9.8, 18.562], [6.668, 2.875, 19.656], [4.91, 0.871, 23.71], [7.303, 6.127, 21.71], [6.055, 9.618, 23.291], [2.713, 4.087, 17.62], [3.311, 7.932, 20.054], [9.41, 0.852, 18.371], [0.806, 6.119, 23.283], [2.163, 2.807, 19.266], [1.948, 9.456, 19.558], [4.311, 5.88, 12.36], [3.468, 7.868, 22.178], [6.051, 6.119, 23.291], [0.761, 4.578, 19.538], [6.314, 7.147, 17.85], [8.716, 7.87, 22.192], [5.452, 0.758, 16.456], [7.301, 9.62, 21.706], [7.29, 6.269, 19.59], [4.586, 6.12, 21.891], [10.164, 4.372, 23.712], [7.746, 10.34, 17.742], [2.105, 7.872, 23.657], [2.742, 9.114, 17.691], [9.832, 6.122, 21.898], [2.071, 6.111, 19.504], [6.92, 9.671, 19.633], [2.955, 0.824, 19.908], [3.472, 4.37, 22.175], [7.312, 7.158, 15.398], [5.923, 0.969, 19.759], [2.058, 2.621, 21.693], [5.673, 5.025, 16.554], [2.105, 4.365, 23.65], [2.692, 7.555, 16.51], [3.473, 0.869, 22.176], [8.719, 4.371, 22.19], [10.165, 0.87, 23.71], [9.834, 2.622, 21.898], [0.81, 9.616, 23.282], [1.185, 6.735, 17.643], [8.722, 0.87, 22.187], [2.105, 0.866, 23.646], [4.025, 3.2, 15.274], [9.974, 7.763, 18.36], [2.055, 6.125, 21.697], [10.162, 7.867, 23.714], [7.307, 2.624, 21.704], [8.915, 6.018, 18.252], [1.102, 2.566, 15.473], [9.436, 1.422, 16.25], [8.423, 8.259, 15.25], [8.527, 8.072, 19.838], [8.068, 2.623, 18.254], [5.911, 4.824, 19.346], [9.417, 2.838, 14.221], [6.489, 4.839, 14.02], [10.087, 2.711, 15.568], [2.676, 2.883, 16.26], [4.44, 4.584, 18.253], [5.62, 3.794, 15.194], [7.914, 3.701, 13.556], [0.8, 7.729, 19.913], [6.893, 6.659, 11.709], [9.43, 7.984, 14.098], [6.957, 2.577, 14.917], [6.003, 5.336, 12.396], [4.789, 7.756, 18.939], [9.783, 3.917, 16.479], [9.241, 8.321, 16.529]]}, "structure_after_r2SCAN": {"cell_angstrom": [10.5, 10.5, 29.0], "elements": "O O O O Si O O Si Si Si O O Si O O O O Si Si O O O O O Si Si O Si O O O O O Si Si Si O Si Si Si Si O O O O O O Si O O O O O O O O O O Si Si Si O O Si O O Si O O O Si O O O O O Hf O O Hf O O O O Hf O O O O O O O Hf O Hf O Hf O O Hf O O Hf Hf Hf Hf O Hf Hf O O Hf O O Hf O O O O O O Hf Hf O Hf O O O O O Hf Hf Hf O O Hf O Hf O O Hf O O O O O O P O O O O O P Al Al Al Al O O O O Al Al O O", "tags": "1011010000011000100100010110010101111111100011011001010111101110100100012111122221221221111122111222111211122112121221212111211212122222122112221111111111111111111111", "positions_angstrom": [[2.487, 6.66, 10.388], [8.428, 9.501, 7.432], [1.211, 2.513, 9.656], [0.859, 6.41, 12.784], [6.46, 1.243, 5.956], [4.888, 7.759, 10.425], [7.334, 5.438, 5.673], [0.918, 10.482, 6.47], [5.293, 10.36, 8.2], [8.407, 6.592, 6.131], [3.147, 2.494, 6.039], [9.144, 4.951, 12.592], [6.438, 8.009, 10.942], [2.041, 4.934, 6.009], [6.105, 4.55, 7.922], [6.341, 0.931, 7.548], [5.104, 10.451, 9.79], [0.314, 2.493, 8.283], [7.405, 8.448, 8.128], [1.821, 9.986, 10.093], [0.814, 1.424, 7.192], [8.409, 8.034, 5.301], [5.873, 8.886, 7.739], [4.745, 5.271, 10.031], [0.693, 5.272, 6.877], [5.081, 10.363, 11.413], [5.449, 1.354, 11.959], [3.574, 0.929, 6.084], [9.287, 2.164, 8.676], [5.33, 2.811, 9.777], [3.861, 0.274, 7.56], [3.63, 9.956, 12.006], [2.281, 0.068, 5.572], [0.532, 9.464, 9.26], [6.266, 6.801, 16.096], [10.601, 5.164, 12.013], [1.775, 7.93, 14.757], [1.028, 6.57, 9.659], [9.036, 1.295, 10.016], [4.016, 6.456, 10.857], [2.07, 10.196, 11.675], [7.872, 6.982, 7.623], [10.147, 10.115, 5.521], [5.003, 0.852, 5.286], [6.228, 9.324, 11.903], [0.236, 7.97, 9.753], [0.218, 3.897, 7.542], [6.3, 2.337, 10.986], [1.699, 1.245, 12.004], [9.927, 5.966, 6.106], [1.153, 6.205, 8.104], [1.165, 9.13, 12.526], [7.592, 0.254, 5.295], [4.917, 7.493, 15.55], [3.555, 4.084, 8.05], [7.482, 1.384, 10.401], [3.034, 1.829, 17.312], [6.833, 3.621, 11.859], [0.855, 2.42, 11.267], [6.264, 4.364, 6.291], [0.804, 7.862, 13.469], [9.748, 10.362, 9.722], [10.589, 5.513, 10.425], [4.898, 4.13, 8.963], [9.779, 1.987, 11.293], [6.743, 2.852, 5.841], [3.355, 4.049, 6.424], [1.054, 3.817, 12.052], [0.94, 9.397, 7.674], [4.732, 4.597, 5.735], [8.635, 9.6, 5.823], [7.436, 8.458, 9.737], [4.964, 9.906, 21.633], [5.328, 3.068, 18.156], [0.613, 2.56, 18.498], [5.499, 9.704, 18.327], [9.958, 4.374, 18.233], [7.732, 1.159, 23.392], [2.435, 9.904, 21.426], [1.192, 2.906, 23.015], [7.732, 8.162, 23.404], [7.989, 9.684, 14.695], [7.732, 4.655, 23.399], [5.289, 4.66, 23.441], [7.598, 0.914, 15.665], [5.289, 8.154, 23.444], [4.968, 2.908, 21.628], [6.391, 8.05, 19.932], [8.908, 0.932, 19.858], [8.695, 4.647, 19.846], [3.688, 4.674, 19.753], [4.129, 6.62, 17.971], [6.437, 2.907, 23.021], [10.211, 9.905, 21.636], [4.836, 1.081, 17.908], [0.538, 10.056, 18.292], [7.047, 3.146, 19.396], [5.29, 1.158, 23.444], [7.684, 6.415, 21.443], [6.436, 9.906, 23.024], [3.059, 4.302, 17.37], [3.685, 8.206, 19.798], [9.775, 1.105, 18.115], [1.187, 6.407, 23.017], [2.5, 3.062, 19.028], [2.32, 9.718, 19.274], [4.398, 5.944, 12.344], [3.849, 8.156, 21.912], [6.432, 6.407, 23.024], [1.114, 4.833, 19.299], [6.62, 7.359, 17.595], [9.096, 8.158, 21.926], [5.782, 0.912, 16.198], [7.682, 9.908, 21.439], [7.641, 6.533, 19.322], [4.966, 6.408, 21.624], [10.545, 4.66, 23.446], [8.095, 10.579, 17.502], [2.486, 8.159, 23.39], [3.081, 9.288, 17.422], [10.212, 6.41, 21.631], [2.423, 6.369, 19.258], [7.271, 9.939, 19.386], [3.327, 1.088, 19.666], [3.852, 4.658, 21.909], [7.626, 7.245, 15.197], [6.29, 1.243, 19.511], [2.439, 2.909, 21.426], [5.945, 5.187, 16.395], [2.486, 4.653, 23.384], [3.026, 7.72, 16.26], [3.854, 1.157, 21.91], [9.1, 4.658, 21.924], [10.546, 1.158, 23.444], [10.215, 2.91, 21.632], [1.191, 9.904, 23.016], [1.514, 6.932, 17.416], [9.103, 1.158, 21.921], [2.486, 1.154, 23.38], [4.305, 3.34, 15.031], [10.338, 8.018, 18.108], [2.436, 6.413, 21.431], [10.543, 8.155, 23.448], [7.688, 2.912, 21.438], [9.265, 6.282, 17.993], [1.397, 2.735, 15.229], [9.752, 1.592, 16.018], [8.7, 8.366, 15.033], [8.894, 8.336, 19.578], [8.443, 2.888, 18.014], [6.259, 5.077, 19.135], [9.672, 2.949, 13.996], [6.697, 4.97, 13.903], [10.382, 2.882, 15.32], [2.963, 3.074, 16.024], [4.791, 4.823, 18.014], [5.894, 3.912, 15.066], [8.104, 3.814, 13.409], [1.175, 8.006, 19.656], [6.984, 6.704, 11.659], [9.672, 8.012, 13.894], [7.247, 2.728, 14.765], [6.087, 5.385, 12.312], [5.137, 8.019, 18.671], [10.1, 4.113, 16.207], [9.531, 8.519, 16.296]]}, "run_times": ["melt and quench of 2 cells with the learned potential PET-MAD, 64 runs (166 atoms): 2,057 to 5,194 s each on 4 vCPUs (AMD EPYC, Intel Xeon).", "r²SCAN relaxation, 127 runs (166 atoms): 99 to 726 s each on 16 vCPUs (AMD EPYC, Intel Xeon).", "HSE06 single point, 4 runs (166 atoms): 439 to 823 s each on 16 vCPUs (AMD EPYC, Intel Xeon)."]}